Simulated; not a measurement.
{"formula": "KHgBr2Cl", "space_group": "P2_1/m", "property": "band gap", "method": {"name": "HSE06, without phonons or spin–orbit coupling, but for the values that name the coupling", "program": "dft", "known_error": "In our tests on 150 semiconductors to which it gave 1 to 4 eV, HSE06 missed the measured gap by 0.3 eV on average, and was up to about 1 eV too narrow in ionic ones."}, "notes": ["HSE06's band edges were sought on its k-mesh, at points where the ground state's bands lie at or near their edges, and where its own levels pointed to a narrower gap. So a place that symmetry doesn't fix is usually taken from those bands, and is only rough.", "The change that spin–orbit coupling makes to the gap is from HSE06 made self-consistent with it.", "In our tests on 16 gaps under 4 eV, HSE06 with the coupling was 0.2 eV narrower than measured on average, and it can be 1 eV narrower in an ionic crystal.", "Coordinates of k are in the reciprocal axes of the conventional cell."], "values": {"band_gap_eV": 3.35, "gap_type": "indirect", "valence_top_at": "zone-boundary point k = (0.5, 0, −0.5)", "conduction_bottom_at": "Γ", "least_direct_gap_eV": 3.62, "least_direct_gap_at": "near k = (0.02, 0, −0.11)", "band_gap_with_spin_orbit_eV": 3.3, "least_direct_gap_with_spin_orbit_eV": 3.55}, "structure": {"cell": {"a": 8.171, "b": 4.473, "c": 8.861, "beta": 103.49}, "sites": [["K", "2e", 0.2183, 0.25, 0.3165], ["Hg", "2e", 0.3382, 0.25, 0.8064], ["Br", "2e", 0.6533, 0.25, 0.9108], ["Br", "2e", 0.6614, 0.25, 0.4051], ["Cl", "2e", 0.0449, 0.25, 0.8045]], "relaxed_in": "r²SCAN+rVV10", "starting_structure": "a calculated one from the Alexandria database"}, "ground_state": {"method": "r²SCAN+rVV10", "program": "dft", "energy_above_hull_meV_per_atom": 17, "band_gap_eV": 2.62, "band_gap_with_spin_orbit_eV": 2.57, "magnetic_order": "none"}, "run_times": {"this_property": ["HSE06 single point with band energies, 2 runs (10 atoms): 7 s (12 k-points, bands at 2 k-points) and 17 s (45 k-points, bands at 8 k-points) on 16 vCPUs.", "HSE06+SOC single point with band energies (10 atoms, 12 k-points, bands at 2 k-points): 53 s on 16 vCPUs (Intel Xeon).", "Together these used 21 vCPU-minutes."]}}